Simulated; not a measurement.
{"material": "amorphous Dy₀.₇Ga₀.₃O₁.₅ on GaN", "family": "amorphous insulators on GaN and silicon carbide", "design": {"channel": "GaN", "host": "Dy", "guest": "Ga", "share": 0.3, "nitrogen": 0}, "what": "one periodic stack of amorphous Dy₀.₇Ga₀.₃O₁.₅ and GaN(0001), with two interfaces", "formula": "Dy31Ga133H18N120O75", "method": "Quenched from the melt with the learned potential PET-MAD, and partly relaxed in r²SCAN (our DFT code) with the channel's inner planes held. The barriers use this stack's line-up, HSE06 edges for the channel, and dielectric-dependent PBE0 edges for the vibrating glass. The channel is two mirrored halves, whose backs are capped with hydrogen and face each other across a gap.", "check_against_measurements": {"summary": "Barriers for holes were compared with 18 photoemission values from three groups, mostly of simple oxides on GaN. A change of insulator within one group's values was 0.63 eV off, against 1.03 eV for predicting no change, but among the metal oxides alone it was hardly better than predicting no change. Barriers for electrons failed the same check (1.6 eV off, no better than no change), and oxynitrides, the interface's own dipole and the other properties are unchecked.", "properties": {"barrier for holes": {"bar": "missed, with an error in a change of 0.63 eV, where 0.5 was allowed and predicting no change gives 1.03", "least_change_taken_as_resolved": "0.65 eV"}}, "failed": {"barrier for electrons": "an error in a change of 1.63 eV, against a bar of 0.50 and 1.60 for predicting no change"}}, "caveats": ["The learned potential treated Dy as Y. DFT has Dy with its 4f shell in the core, so the edges leave out any 4f levels.", "The hybrid's gaps of these glasses can miss those of real films by about 2 eV either way. Silica's is 9.9 eV against a measured 8.9 (Afanas'ev and Stesmans, 2000), and MgO's barriers on GaN are 2.3 eV for holes and 0.1 for electrons, against a measured 1.2 and 2.8 (Supardan and colleagues, 2019)."], "caution": "Some of these results are doubtful; see the notes after them.", "quench_ps": 13.8, "barriers_ev": {"electrons": 1.01, "holes": 1.305}, "r2scan_gap_at_one_k_point_ev": 2.386, "largest_force_left_ev_angstrom": 0.095, "structure_from_learned_potential": {"lattice_angstrom": [[9.567, 5.524, 0.0], [-9.567, 5.524, 0.0], [0.0, 0.0, 47.478]], "sites_fractional": [["Ga", 0.9983, 0.507, 0.592], ["Ga", 0.1701, 0.8357, 0.5907], ["Ga", 0.0, 0.0044, 0.5914], ["Ga", 0.1631, 0.339, 0.5925], ["Ga", 0.3348, 0.6722, 0.5915], ["Ga", 0.328, 0.1669, 0.5919], ["Ga", 0.4999, 0.5003, 0.5876], ["Ga", 0.6643, 0.8356, 0.5902], ["Ga", 0.5023, 0.0021, 0.5915], ["Ga", 0.6649, 0.3331, 0.591], ["Ga", 0.8293, 0.6673, 0.5907], ["Ga", 0.8356, 0.1746, 0.5909], ["N", 0.1675, 0.6685, 0.5773], ["N", 0.336, 0.0037, 0.5777], ["N", 0.1639, 0.1718, 0.578], ["N", 0.3318, 0.5026, 0.5776], ["N", 0.4999, 0.837, 0.5769], ["N", 0.4969, 0.3296, 0.5771], ["N", 0.6666, 0.6711, 0.5766], ["N", 0.8336, 0.0044, 0.5779], ["N", 0.6669, 0.1688, 0.5778], ["N", 0.8292, 0.5011, 0.5773], ["N", 0.9995, 0.836, 0.5787], ["N", 0.9992, 0.3401, 0.5777], ["Ga", 0.1668, 0.6665, 0.5365], ["Ga", 0.3341, 0.0006, 0.5367], ["Ga", 0.1666, 0.1678, 0.5368], ["Ga", 0.3322, 0.5002, 0.5365], ["Ga", 0.4996, 0.8337, 0.5362], ["Ga", 0.4995, 0.3317, 0.5362], ["Ga", 0.6673, 0.6677, 0.5358], ["Ga", 0.8337, 0.0008, 0.5366], ["Ga", 0.6666, 0.1667, 0.5365], ["Ga", 0.833, 0.4999, 0.5364], ["Ga", 0.0001, 0.8338, 0.5368], ["Ga", 0.0003, 0.3345, 0.5367], ["N", 0.0, 0.5, 0.5228], ["N", 0.1667, 0.8333, 0.5228], ["N", 0.0, 0.0, 0.5228], ["N", 0.1667, 0.3333, 0.5228], ["N", 0.3333, 0.6667, 0.5228], ["N", 0.3333, 0.1667, 0.5228], ["N", 0.5, 0.5, 0.5228], ["N", 0.6667, 0.8333, 0.5228], ["N", 0.5, 0.0, 0.5228], ["N", 0.6667, 0.3333, 0.5228], ["N", 0.8333, 0.6667, 0.5228], ["N", 0.8333, 0.1667, 0.5228], ["Ga", 0.0, 0.5, 0.4816], ["Ga", 0.1667, 0.8333, 0.4816], ["Ga", 0.0, 0.0, 0.4816], ["Ga", 0.1667, 0.3333, 0.4816], ["Ga", 0.3333, 0.6667, 0.4816], ["Ga", 0.3333, 0.1667, 0.4816], ["Ga", 0.5, 0.5, 0.4816], ["Ga", 0.6667, 0.8333, 0.4816], ["Ga", 0.5, 0.0, 0.4816], ["Ga", 0.6667, 0.3333, 0.4816], ["Ga", 0.8333, 0.6667, 0.4816], ["Ga", 0.8333, 0.1667, 0.4816], ["N", 0.1667, 0.6667, 0.4681], ["N", 0.3333, 1.0, 0.4681], ["N", 0.1667, 0.1667, 0.4681], ["N", 0.3333, 0.5, 0.4681], ["N", 0.5, 0.8333, 0.4681], ["N", 0.5, 0.3333, 0.4681], ["N", 0.6667, 0.6667, 0.4681], ["N", 0.8333, 1.0, 0.4681], ["N", 0.6667, 0.1667, 0.4681], ["N", 0.8333, 0.5, 0.4681], ["N", 0.0, 0.8333, 0.4681], ["N", 1.0, 0.3333, 0.4681], ["Ga", 0.1667, 0.6667, 0.4269], ["Ga", 0.3333, 1.0, 0.4269], ["Ga", 0.1667, 0.1667, 0.4269], ["Ga", 0.3333, 0.5, 0.4269], ["Ga", 0.5, 0.8333, 0.4269], ["Ga", 0.5, 0.3333, 0.4269], ["Ga", 0.6667, 0.6667, 0.4269], ["Ga", 0.8333, 1.0, 0.4269], ["Ga", 0.6667, 0.1667, 0.4269], ["Ga", 0.8333, 0.5, 0.4269], ["Ga", 0.0, 0.8333, 0.4269], ["Ga", 1.0, 0.3333, 0.4269], ["N", 0.0, 0.5, 0.4134], ["N", 0.1667, 0.8333, 0.4134], ["N", 0.0, 0.0, 0.4134], ["N", 0.1667, 0.3333, 0.4134], ["N", 0.3333, 0.6667, 0.4134], ["N", 0.3333, 0.1667, 0.4134], ["N", 0.5, 0.5, 0.4134], ["N", 0.6667, 0.8333, 0.4134], ["N", 0.5, 0.0, 0.4134], ["N", 0.6667, 0.3333, 0.4134], ["N", 0.8333, 0.6667, 0.4134], ["N", 0.8333, 0.1667, 0.4134], ["Ga", 0.0, 0.5, 0.3722], ["Ga", 0.1667, 0.8333, 0.3722], ["Ga", 0.0, 0.0, 0.3722], ["Ga", 0.1667, 0.3333, 0.3722], ["Ga", 0.3333, 0.6667, 0.3722], ["Ga", 0.3333, 0.1667, 0.3722], ["Ga", 0.5, 0.5, 0.3722], ["Ga", 0.6667, 0.8333, 0.3722], ["Ga", 0.5, 0.0, 0.3722], ["Ga", 0.6667, 0.3333, 0.3722], ["Ga", 0.8333, 0.6667, 0.3722], ["Ga", 0.8333, 0.1667, 0.3722], ["N", 0.1667, 0.6667, 0.3587], ["N", 0.3333, 1.0, 0.3587], ["N", 0.1667, 0.1667, 0.3587], ["N", 0.3333, 0.5, 0.3587], ["N", 0.5, 0.8333, 0.3587], ["N", 0.5, 0.3333, 0.3587], ["N", 0.6667, 0.6667, 0.3587], ["N", 0.8333, 1.0, 0.3587], ["N", 0.6667, 0.1667, 0.3587], ["N", 0.8333, 0.5, 0.3587], ["N", 0.0, 0.8333, 0.3587], ["N", 1.0, 0.3333, 0.3587], ["H", 0.3333, 1.0, 0.3372], ["H", 0.1667, 0.1667, 0.3372], ["H", 0.3333, 0.5, 0.3372], ["H", 0.5, 0.8333, 0.3372], ["H", 0.6667, 0.6667, 0.3372], ["H", 0.6667, 0.1667, 0.3372], ["H", 0.8333, 0.5, 0.3372], ["H", 0.0, 0.8333, 0.3372], ["H", 1.0, 0.3333, 0.3372], ["Ga", 0.0052, 0.5032, 0.0013], ["Ga", 0.1695, 0.8373, 0.0002], ["Ga", 0.9995, 0.0065, 0.0003], ["Ga", 0.1782, 0.3429, 0.0009], ["Ga", 0.3373, 0.6734, 0.0008], ["Ga", 0.3313, 0.1661, 0.9972], ["Ga", 0.5086, 0.5071, 0.9983], ["Ga", 0.6703, 0.836, 0.0009], ["Ga", 0.4999, 0.0056, 0.9996], ["Ga", 0.6696, 0.3359, 0.0018], ["Ga", 0.8387, 0.6695, 0.0008], ["Ga", 0.8361, 0.1694, 0.9997], ["N", 0.1697, 0.6707, 0.014], ["N", 0.3338, 0.0036, 0.0136], ["N", 0.1704, 0.1719, 0.0132], ["N", 0.3432, 0.5092, 0.0136], ["N", 0.5026, 0.8391, 0.0133], ["N", 0.499, 0.3351, 0.0121], ["N", 0.672, 0.6691, 0.0138], ["N", 0.8345, 0.0039, 0.0145], ["N", 0.6697, 0.1693, 0.0139], ["N", 0.8381, 0.5025, 0.0143], ["N", 0.003, 0.839, 0.0132], ["N", 0.0057, 0.3365, 0.0131], ["Ga", 0.1673, 0.6675, 0.055], ["Ga", 0.3337, 0.001, 0.0544], ["Ga", 0.1677, 0.1672, 0.0543], ["Ga", 0.3353, 0.5014, 0.0546], ["Ga", 0.5005, 0.8345, 0.0545], ["Ga", 0.4988, 0.3333, 0.0538], ["Ga", 0.6669, 0.6665, 0.0547], ["Ga", 0.8337, 0.0006, 0.0549], ["Ga", 0.6671, 0.1665, 0.0547], ["Ga", 0.834, 0.5004, 0.0551], ["Ga", 0.0005, 0.8343, 0.0545], ["Ga", 0.0005, 0.3332, 0.0545], ["N", 0.0, 0.5, 0.0682], ["N", 0.1667, 0.8333, 0.0682], ["N", 0.0, 0.0, 0.0682], ["N", 0.1667, 0.3333, 0.0682], ["N", 0.3333, 0.6667, 0.0682], ["N", 0.3333, 0.1667, 0.0682], ["N", 0.5, 0.5, 0.0682], ["N", 0.6667, 0.8333, 0.0682], ["N", 0.5, 0.0, 0.0682], ["N", 0.6667, 0.3333, 0.0682], ["N", 0.8333, 0.6667, 0.0682], ["N", 0.8333, 0.1667, 0.0682], ["Ga", 0.0, 0.5, 0.1094], ["Ga", 0.1667, 0.8333, 0.1094], ["Ga", 0.0, 0.0, 0.1094], ["Ga", 0.1667, 0.3333, 0.1094], ["Ga", 0.3333, 0.6667, 0.1094], ["Ga", 0.3333, 0.1667, 0.1094], ["Ga", 0.5, 0.5, 0.1094], ["Ga", 0.6667, 0.8333, 0.1094], ["Ga", 0.5, 0.0, 0.1094], ["Ga", 0.6667, 0.3333, 0.1094], ["Ga", 0.8333, 0.6667, 0.1094], ["Ga", 0.8333, 0.1667, 0.1094], ["N", 0.1667, 0.6667, 0.1229], ["N", 0.3333, 1.0, 0.1229], ["N", 0.1667, 0.1667, 0.1229], ["N", 0.3333, 0.5, 0.1229], ["N", 0.5, 0.8333, 0.1229], ["N", 0.5, 0.3333, 0.1229], ["N", 0.6667, 0.6667, 0.1229], ["N", 0.8333, 1.0, 0.1229], ["N", 0.6667, 0.1667, 0.1229], ["N", 0.8333, 0.5, 0.1229], ["N", 0.0, 0.8333, 0.1229], ["N", 1.0, 0.3333, 0.1229], ["Ga", 0.1667, 0.6667, 0.1641], ["Ga", 0.3333, 1.0, 0.1641], ["Ga", 0.1667, 0.1667, 0.1641], ["Ga", 0.3333, 0.5, 0.1641], ["Ga", 0.5, 0.8333, 0.1641], ["Ga", 0.5, 0.3333, 0.1641], ["Ga", 0.6667, 0.6667, 0.1641], ["Ga", 0.8333, 1.0, 0.1641], ["Ga", 0.6667, 0.1667, 0.1641], ["Ga", 0.8333, 0.5, 0.1641], ["Ga", 0.0, 0.8333, 0.1641], ["Ga", 1.0, 0.3333, 0.1641], ["N", 0.0, 0.5, 0.1776], ["N", 0.1667, 0.8333, 0.1776], ["N", 0.0, 0.0, 0.1776], ["N", 0.1667, 0.3333, 0.1776], ["N", 0.3333, 0.6667, 0.1776], ["N", 0.3333, 0.1667, 0.1776], ["N", 0.5, 0.5, 0.1776], ["N", 0.6667, 0.8333, 0.1776], ["N", 0.5, 0.0, 0.1776], ["N", 0.6667, 0.3333, 0.1776], ["N", 0.8333, 0.6667, 0.1776], ["N", 0.8333, 0.1667, 0.1776], ["Ga", 0.0, 0.5, 0.2188], ["Ga", 0.1667, 0.8333, 0.2188], ["Ga", 0.0, 0.0, 0.2188], ["Ga", 0.1667, 0.3333, 0.2188], ["Ga", 0.3333, 0.6667, 0.2188], ["Ga", 0.3333, 0.1667, 0.2188], ["Ga", 0.5, 0.5, 0.2188], ["Ga", 0.6667, 0.8333, 0.2188], ["Ga", 0.5, 0.0, 0.2188], ["Ga", 0.6667, 0.3333, 0.2188], ["Ga", 0.8333, 0.6667, 0.2188], ["Ga", 0.8333, 0.1667, 0.2188], ["N", 0.1667, 0.6667, 0.2323], ["N", 0.3333, 1.0, 0.2323], ["N", 0.1667, 0.1667, 0.2323], ["N", 0.3333, 0.5, 0.2323], ["N", 0.5, 0.8333, 0.2323], ["N", 0.5, 0.3333, 0.2323], ["N", 0.6667, 0.6667, 0.2323], ["N", 0.8333, 1.0, 0.2323], ["N", 0.6667, 0.1667, 0.2323], ["N", 0.8333, 0.5, 0.2323], ["N", 0.0, 0.8333, 0.2323], ["N", 1.0, 0.3333, 0.2323], ["H", 0.3333, 1.0, 0.2538], ["H", 0.1667, 0.1667, 0.2538], ["H", 0.3333, 0.5, 0.2538], ["H", 0.5, 0.8333, 0.2538], ["H", 0.6667, 0.6667, 0.2538], ["H", 0.6667, 0.1667, 0.2538], ["H", 0.8333, 0.5, 0.2538], ["H", 0.0, 0.8333, 0.2538], ["H", 1.0, 0.3333, 0.2538], ["O", 0.7239, 0.9997, 0.6763], ["Dy", 0.7202, 0.655, 0.8329], ["Dy", 0.1789, 0.5173, 0.8793], ["O", 0.9862, 0.0151, 0.6316], ["O", 0.8317, 0.9108, 0.7304], ["O", 0.8585, 0.3916, 0.7476], ["O", 0.0814, 0.2506, 0.736], ["O", 0.3082, 0.2906, 0.6722], ["O", 0.6701, 0.6117, 0.8874], ["O", 0.8447, 0.2856, 0.689], ["O", 0.5723, 0.1979, 0.7783], ["Dy", 0.0169, 0.2096, 0.8227], ["O", 0.1981, 0.3549, 0.8496], ["Ga", 0.1857, 0.7646, 0.7606], ["O", 0.2921, 0.135, 0.6298], ["O", 0.8111, 0.4763, 0.9097], ["O", 0.4478, 0.2841, 0.8977], ["O", 0.6152, 0.6772, 0.7936], ["O", 0.8667, 0.1491, 0.8579], ["Dy", 0.0362, 0.2302, 0.937], ["Dy", 0.0259, 0.4134, 0.6616], ["O", 0.037, 0.7558, 0.7414], ["O", 0.0006, 0.0249, 0.9619], ["O", 0.9894, 0.5271, 0.6298], ["Dy", 0.8166, 0.2928, 0.8809], ["Ga", 0.5907, 0.4247, 0.8784], ["O", 0.1802, 0.8334, 0.629], ["Ga", 0.622, 0.5305, 0.7734], ["O", 0.366, 0.5636, 0.9079], ["Dy", 0.2564, 0.2135, 0.8694], ["O", 0.5186, 0.5363, 0.959], ["O", 0.3279, 0.127, 0.8323], ["O", 0.0589, 0.0487, 0.8489], ["Dy", 0.673, 0.1781, 0.6608], ["O", 0.3647, 0.8728, 0.7462], ["O", 0.8091, 0.6502, 0.63], ["Dy", 0.9995, 0.716, 0.6554], ["Ga", 0.841, 0.4937, 0.9475], ["O", 0.5049, 0.026, 0.9612], ["O", 0.4132, 0.8742, 0.681], ["O", 0.5044, 0.6899, 0.6777], ["O", 0.7147, 0.8293, 0.8489], ["O", 0.1853, 0.6063, 0.7469], ["O", 0.732, 0.0862, 0.7538], ["Dy", 0.4479, 0.0847, 0.7388], ["O", 0.0094, 0.5176, 0.9613], ["O", 0.6935, 0.5679, 0.7386], ["O", 0.2466, 0.0602, 0.7446], ["O", 0.943, 0.7314, 0.8406], ["Ga", 0.2015, 0.3097, 0.7033], ["O", 0.8429, 0.1686, 0.9609], ["Dy", 0.331, 0.9882, 0.6565], ["O", 0.3628, 0.6485, 0.8491], ["Ga", 0.3602, 0.5302, 0.9454], ["Ga", 0.1692, 0.676, 0.945], ["O", 0.6697, 0.8571, 0.6292], ["O", 0.649, 0.1508, 0.9094], ["O", 0.5159, 0.003, 0.6313], ["Dy", 0.0575, 0.4042, 0.7601], ["O", 0.6864, 0.3666, 0.8548], ["O", 0.1096, 0.1267, 0.9061], ["Dy", 0.361, 0.5042, 0.6517], ["Ga", 0.7546, 0.2466, 0.7723], ["Dy", 0.9519, 0.5571, 0.8157], ["O", 0.0129, 0.3486, 0.9044], ["Ga", 0.4614, 0.3209, 0.6943], ["O", 0.1296, 0.7528, 0.7976], ["O", 0.3193, 0.6653, 0.9609], ["O", 0.9966, 0.512, 0.8573], ["O", 0.8386, 0.181, 0.6307], ["O", 0.5351, 0.7317, 0.7354], ["O", 0.6174, 0.4813, 0.6812], ["O", 0.3665, 0.685, 0.6298], ["O", 0.7384, 0.508, 0.8005], ["O", 0.8826, 0.7368, 0.6933], ["Dy", 0.536, 0.7149, 0.8779], ["O", 0.6897, 0.8745, 0.9067], ["Dy", 0.0396, 0.9255, 0.7186], ["Ga", 0.1498, 0.122, 0.655], ["O", 0.3663, 0.3437, 0.7245], ["Dy", 0.517, 0.2063, 0.9351], ["Dy", 0.5353, 0.2896, 0.8174], ["O", 0.9384, 0.8262, 0.9084], ["Dy", 0.7264, 0.7186, 0.9335], ["O", 0.2199, 0.4774, 0.6906], ["Dy", 0.3524, 0.7033, 0.7121], ["Dy", 0.6786, 0.8655, 0.7637], ["Dy", 0.3658, 0.5061, 0.8182], ["Dy", 0.9574, 0.6613, 0.8857], ["O", 0.1447, 0.9682, 0.6771], ["O", 0.4489, 0.3842, 0.7865], ["O", 0.1458, 0.6804, 0.9071], ["Dy", 0.8819, 0.9756, 0.8772], ["O", 0.1599, 0.359, 0.6311], ["Ga", 0.5109, 0.8313, 0.6522], ["O", 0.8405, 0.6525, 0.9618], ["O", 0.3188, 0.143, 0.9585], ["O", 0.66, 0.3304, 0.6311], ["Ga", 0.6581, 0.4886, 0.643], ["Dy", 0.2427, 0.2367, 0.7653], ["Dy", 0.123, 0.9507, 0.8174], ["O", 0.4964, 0.1735, 0.6929], ["O", 0.5029, 0.4584, 0.8447], ["Dy", 0.6723, 0.6987, 0.7046], ["O", 0.2105, 0.3726, 0.9619], ["O", 0.0323, 0.5913, 0.6858], ["Dy", 0.8877, 0.564, 0.7197], ["O", 0.1662, 0.8257, 0.9611], ["O", 0.9032, 0.3229, 0.7992], ["O", 0.5112, 0.4892, 0.626], ["O", 0.6759, 0.8375, 0.9629], ["O", 0.0431, 0.1545, 0.6841], ["Dy", 0.1199, 0.9741, 0.9362], ["Ga", 0.8256, 0.0139, 0.644], ["Dy", 0.86, 0.1182, 0.7124], ["O", 0.6824, 0.3504, 0.963], ["O", 0.1852, 0.3778, 0.7918], ["O", 0.0673, 0.0776, 0.7921], ["Dy", 0.6617, 0.0044, 0.939]]}, "structure_after_r2scan": {"lattice_angstrom": [[9.567, 5.524, 0.0], [-9.567, 5.524, 0.0], [0.0, 0.0, 47.478]], "sites_fractional": [["Ga", 0.9982, 0.5018, 0.592], ["Ga", 0.1691, 0.8322, 0.5909], ["Ga", 0.9997, 0.0009, 0.5916], ["Ga", 0.1631, 0.3354, 0.5923], ["Ga", 0.3347, 0.6684, 0.5911], ["Ga", 0.3272, 0.1631, 0.5922], ["Ga", 0.4998, 0.4969, 0.5883], ["Ga", 0.6638, 0.8327, 0.5901], ["Ga", 0.5016, 0.9988, 0.5916], ["Ga", 0.6648, 0.3291, 0.591], ["Ga", 0.8287, 0.6631, 0.5907], ["Ga", 0.8354, 0.1711, 0.5913], ["N", 0.1669, 0.6652, 0.5775], ["N", 0.3351, 0.0004, 0.5779], ["N", 0.1637, 0.1681, 0.5781], ["N", 0.3325, 0.4992, 0.5776], ["N", 0.4996, 0.8343, 0.5768], ["N", 0.4968, 0.3266, 0.5774], ["N", 0.666, 0.6677, 0.5769], ["N", 0.8336, 0.0016, 0.5781], ["N", 0.667, 0.1653, 0.5778], ["N", 0.8296, 0.4976, 0.5773], ["N", 0.9987, 0.8325, 0.5788], ["N", 0.9989, 0.3359, 0.5776], ["Ga", 0.1667, 0.6661, 0.5366], ["Ga", 0.3341, 0.0003, 0.5368], ["Ga", 0.1666, 0.1674, 0.5368], ["Ga", 0.3324, 0.4998, 0.5365], ["Ga", 0.4996, 0.8336, 0.5362], ["Ga", 0.4994, 0.3314, 0.5363], ["Ga", 0.6671, 0.6673, 0.5359], ["Ga", 0.8338, 0.0007, 0.5366], ["Ga", 0.6667, 0.1663, 0.5365], ["Ga", 0.8331, 0.4994, 0.5364], ["Ga", 0.9999, 0.8334, 0.5369], ["Ga", 0.0001, 0.334, 0.5367], ["N", 0.0, 0.5, 0.5228], ["N", 0.1667, 0.8333, 0.5228], ["N", 0.0, 0.0, 0.5228], ["N", 0.1667, 0.3333, 0.5228], ["N", 0.3333, 0.6667, 0.5228], ["N", 0.3333, 0.1667, 0.5228], ["N", 0.5, 0.5, 0.5228], ["N", 0.6667, 0.8333, 0.5228], ["N", 0.5, 0.0, 0.5228], ["N", 0.6667, 0.3333, 0.5228], ["N", 0.8333, 0.6667, 0.5228], ["N", 0.8333, 0.1667, 0.5228], ["Ga", 0.0, 0.5, 0.4816], ["Ga", 0.1667, 0.8333, 0.4816], ["Ga", 0.0, 0.0, 0.4816], ["Ga", 0.1667, 0.3333, 0.4816], ["Ga", 0.3333, 0.6667, 0.4816], ["Ga", 0.3333, 0.1667, 0.4816], ["Ga", 0.5, 0.5, 0.4816], ["Ga", 0.6667, 0.8333, 0.4816], ["Ga", 0.5, 0.0, 0.4816], ["Ga", 0.6667, 0.3333, 0.4816], ["Ga", 0.8333, 0.6667, 0.4816], ["Ga", 0.8333, 0.1667, 0.4816], ["N", 0.1667, 0.6667, 0.4681], ["N", 0.3333, 1.0, 0.4681], ["N", 0.1667, 0.1667, 0.4681], ["N", 0.3333, 0.5, 0.4681], ["N", 0.5, 0.8333, 0.4681], ["N", 0.5, 0.3333, 0.4681], ["N", 0.6667, 0.6667, 0.4681], ["N", 0.8333, 1.0, 0.4681], ["N", 0.6667, 0.1667, 0.4681], ["N", 0.8333, 0.5, 0.4681], ["N", 0.0, 0.8333, 0.4681], ["N", 1.0, 0.3333, 0.4681], ["Ga", 0.1667, 0.6667, 0.4269], ["Ga", 0.3333, 1.0, 0.4269], ["Ga", 0.1667, 0.1667, 0.4269], ["Ga", 0.3333, 0.5, 0.4269], ["Ga", 0.5, 0.8333, 0.4269], ["Ga", 0.5, 0.3333, 0.4269], ["Ga", 0.6667, 0.6667, 0.4269], ["Ga", 0.8333, 1.0, 0.4269], ["Ga", 0.6667, 0.1667, 0.4269], ["Ga", 0.8333, 0.5, 0.4269], ["Ga", 0.0, 0.8333, 0.4269], ["Ga", 1.0, 0.3333, 0.4269], ["N", 0.0, 0.5, 0.4134], ["N", 0.1667, 0.8333, 0.4134], ["N", 0.0, 0.0, 0.4134], ["N", 0.1667, 0.3333, 0.4134], ["N", 0.3333, 0.6667, 0.4134], ["N", 0.3333, 0.1667, 0.4134], ["N", 0.5, 0.5, 0.4134], ["N", 0.6667, 0.8333, 0.4134], ["N", 0.5, 0.0, 0.4134], ["N", 0.6667, 0.3333, 0.4134], ["N", 0.8333, 0.6667, 0.4134], ["N", 0.8333, 0.1667, 0.4134], ["Ga", 0.0, 0.5, 0.3722], ["Ga", 0.1667, 0.8333, 0.3722], ["Ga", 0.0, 0.0, 0.3722], ["Ga", 0.1667, 0.3333, 0.3722], ["Ga", 0.3333, 0.6667, 0.3722], ["Ga", 0.3333, 0.1667, 0.3722], ["Ga", 0.5, 0.5, 0.3722], ["Ga", 0.6667, 0.8333, 0.3722], ["Ga", 0.5, 0.0, 0.3722], ["Ga", 0.6667, 0.3333, 0.3722], ["Ga", 0.8333, 0.6667, 0.3722], ["Ga", 0.8333, 0.1667, 0.3722], ["N", 0.1667, 0.6667, 0.3587], ["N", 0.3333, 1.0, 0.3587], ["N", 0.1667, 0.1667, 0.3587], ["N", 0.3333, 0.5, 0.3587], ["N", 0.5, 0.8333, 0.3587], ["N", 0.5, 0.3333, 0.3587], ["N", 0.6667, 0.6667, 0.3587], ["N", 0.8333, 1.0, 0.3587], ["N", 0.6667, 0.1667, 0.3587], ["N", 0.8333, 0.5, 0.3587], ["N", 0.0, 0.8333, 0.3587], ["N", 1.0, 0.3333, 0.3587], ["H", 0.3333, 1.0, 0.3372], ["H", 0.1667, 0.1667, 0.3372], ["H", 0.3333, 0.5, 0.3372], ["H", 0.5, 0.8333, 0.3372], ["H", 0.6667, 0.6667, 0.3372], ["H", 0.6667, 0.1667, 0.3372], ["H", 0.8333, 0.5, 0.3372], ["H", 0.0, 0.8333, 0.3372], ["H", 1.0, 0.3333, 0.3372], ["Ga", 0.002, 0.5002, 0.001], ["Ga", 0.1672, 0.8344, 0.9998], ["Ga", 0.9973, 0.0033, 0.9999], ["Ga", 0.1748, 0.3394, 0.0006], ["Ga", 0.3344, 0.6707, 0.0005], ["Ga", 0.3281, 0.1624, 0.9969], ["Ga", 0.5055, 0.5042, 0.9982], ["Ga", 0.6684, 0.8329, 0.0006], ["Ga", 0.4976, 0.0024, 0.9993], ["Ga", 0.6663, 0.3326, 0.0016], ["Ga", 0.8358, 0.6664, 0.0004], ["Ga", 0.8339, 0.1664, 0.9995], ["N", 0.1671, 0.6679, 0.0137], ["N", 0.3317, 0.0006, 0.0133], ["N", 0.168, 0.1692, 0.0129], ["N", 0.3402, 0.5063, 0.0133], ["N", 0.5006, 0.8361, 0.013], ["N", 0.4962, 0.3322, 0.0118], ["N", 0.6695, 0.666, 0.0137], ["N", 0.8326, 0.0012, 0.0142], ["N", 0.6677, 0.1666, 0.0136], ["N", 0.8352, 0.4995, 0.0141], ["N", 0.0008, 0.836, 0.0129], ["N", 0.0033, 0.334, 0.0129], ["Ga", 0.1669, 0.6673, 0.0548], ["Ga", 0.3333, 0.0006, 0.0542], ["Ga", 0.1674, 0.1668, 0.0542], ["Ga", 0.3349, 0.5011, 0.0545], ["Ga", 0.5002, 0.8342, 0.0543], ["Ga", 0.4983, 0.3329, 0.0537], ["Ga", 0.6667, 0.6662, 0.0546], ["Ga", 0.8334, 0.0003, 0.0548], ["Ga", 0.6668, 0.1661, 0.0546], ["Ga", 0.8336, 0.5001, 0.055], ["Ga", 0.0002, 0.834, 0.0543], ["Ga", 0.0002, 0.3329, 0.0544], ["N", 0.0, 0.5, 0.0682], ["N", 0.1667, 0.8333, 0.0682], ["N", 0.0, 0.0, 0.0682], ["N", 0.1667, 0.3333, 0.0682], ["N", 0.3333, 0.6667, 0.0682], ["N", 0.3333, 0.1667, 0.0682], ["N", 0.5, 0.5, 0.0682], ["N", 0.6667, 0.8333, 0.0682], ["N", 0.5, 0.0, 0.0682], ["N", 0.6667, 0.3333, 0.0682], ["N", 0.8333, 0.6667, 0.0682], ["N", 0.8333, 0.1667, 0.0682], ["Ga", 0.0, 0.5, 0.1094], ["Ga", 0.1667, 0.8333, 0.1094], ["Ga", 0.0, 0.0, 0.1094], ["Ga", 0.1667, 0.3333, 0.1094], ["Ga", 0.3333, 0.6667, 0.1094], ["Ga", 0.3333, 0.1667, 0.1094], ["Ga", 0.5, 0.5, 0.1094], ["Ga", 0.6667, 0.8333, 0.1094], ["Ga", 0.5, 0.0, 0.1094], ["Ga", 0.6667, 0.3333, 0.1094], ["Ga", 0.8333, 0.6667, 0.1094], ["Ga", 0.8333, 0.1667, 0.1094], ["N", 0.1667, 0.6667, 0.1229], ["N", 0.3333, 1.0, 0.1229], ["N", 0.1667, 0.1667, 0.1229], ["N", 0.3333, 0.5, 0.1229], ["N", 0.5, 0.8333, 0.1229], ["N", 0.5, 0.3333, 0.1229], ["N", 0.6667, 0.6667, 0.1229], ["N", 0.8333, 1.0, 0.1229], ["N", 0.6667, 0.1667, 0.1229], ["N", 0.8333, 0.5, 0.1229], ["N", 0.0, 0.8333, 0.1229], ["N", 1.0, 0.3333, 0.1229], ["Ga", 0.1667, 0.6667, 0.1641], ["Ga", 0.3333, 1.0, 0.1641], ["Ga", 0.1667, 0.1667, 0.1641], ["Ga", 0.3333, 0.5, 0.1641], ["Ga", 0.5, 0.8333, 0.1641], ["Ga", 0.5, 0.3333, 0.1641], ["Ga", 0.6667, 0.6667, 0.1641], ["Ga", 0.8333, 1.0, 0.1641], ["Ga", 0.6667, 0.1667, 0.1641], ["Ga", 0.8333, 0.5, 0.1641], ["Ga", 0.0, 0.8333, 0.1641], ["Ga", 1.0, 0.3333, 0.1641], ["N", 0.0, 0.5, 0.1776], ["N", 0.1667, 0.8333, 0.1776], ["N", 0.0, 0.0, 0.1776], ["N", 0.1667, 0.3333, 0.1776], ["N", 0.3333, 0.6667, 0.1776], ["N", 0.3333, 0.1667, 0.1776], ["N", 0.5, 0.5, 0.1776], ["N", 0.6667, 0.8333, 0.1776], ["N", 0.5, 0.0, 0.1776], ["N", 0.6667, 0.3333, 0.1776], ["N", 0.8333, 0.6667, 0.1776], ["N", 0.8333, 0.1667, 0.1776], ["Ga", 0.0, 0.5, 0.2188], ["Ga", 0.1667, 0.8333, 0.2188], ["Ga", 0.0, 0.0, 0.2188], ["Ga", 0.1667, 0.3333, 0.2188], ["Ga", 0.3333, 0.6667, 0.2188], ["Ga", 0.3333, 0.1667, 0.2188], ["Ga", 0.5, 0.5, 0.2188], ["Ga", 0.6667, 0.8333, 0.2188], ["Ga", 0.5, 0.0, 0.2188], ["Ga", 0.6667, 0.3333, 0.2188], ["Ga", 0.8333, 0.6667, 0.2188], ["Ga", 0.8333, 0.1667, 0.2188], ["N", 0.1667, 0.6667, 0.2323], ["N", 0.3333, 1.0, 0.2323], ["N", 0.1667, 0.1667, 0.2323], ["N", 0.3333, 0.5, 0.2323], ["N", 0.5, 0.8333, 0.2323], ["N", 0.5, 0.3333, 0.2323], ["N", 0.6667, 0.6667, 0.2323], ["N", 0.8333, 1.0, 0.2323], ["N", 0.6667, 0.1667, 0.2323], ["N", 0.8333, 0.5, 0.2323], ["N", 0.0, 0.8333, 0.2323], ["N", 1.0, 0.3333, 0.2323], ["H", 0.3333, 1.0, 0.2538], ["H", 0.1667, 0.1667, 0.2538], ["H", 0.3333, 0.5, 0.2538], ["H", 0.5, 0.8333, 0.2538], ["H", 0.6667, 0.6667, 0.2538], ["H", 0.6667, 0.1667, 0.2538], ["H", 0.8333, 0.5, 0.2538], ["H", 0.0, 0.8333, 0.2538], ["H", 1.0, 0.3333, 0.2538], ["O", 0.7254, 0.9917, 0.6768], ["Dy", 0.7039, 0.6352, 0.8335], ["Dy", 0.168, 0.5045, 0.8789], ["O", 0.9861, 0.0093, 0.6318], ["O", 0.8407, 0.9012, 0.7291], ["O", 0.852, 0.3771, 0.7473], ["O", 0.0835, 0.2448, 0.7358], ["O", 0.3139, 0.289, 0.6724], ["O", 0.6484, 0.5927, 0.8863], ["O", 0.8381, 0.2763, 0.6901], ["O", 0.5626, 0.1803, 0.7764], ["Dy", 0.9956, 0.1932, 0.8226], ["O", 0.1826, 0.3396, 0.8495], ["Ga", 0.1749, 0.7452, 0.7597], ["O", 0.2893, 0.1266, 0.6301], ["O", 0.8005, 0.4675, 0.9094], ["O", 0.4321, 0.2587, 0.8959], ["O", 0.6156, 0.669, 0.7932], ["O", 0.8523, 0.1333, 0.8586], ["Dy", 0.0307, 0.2202, 0.9362], ["Dy", 0.023, 0.3939, 0.6624], ["O", 0.0171, 0.7107, 0.7397], ["O", 0.9979, 0.018, 0.9613], ["O", 0.9891, 0.5123, 0.6301], ["Dy", 0.8068, 0.2816, 0.8804], ["Ga", 0.5729, 0.4052, 0.8774], ["O", 0.1751, 0.8255, 0.6292], ["Ga", 0.6119, 0.5195, 0.7728], ["O", 0.3546, 0.5533, 0.9077], ["Dy", 0.2419, 0.1956, 0.8669], ["O", 0.5116, 0.5302, 0.9587], ["O", 0.3052, 0.1198, 0.8258], ["O", 0.0462, 0.0309, 0.8472], ["Dy", 0.6687, 0.1674, 0.6611], ["O", 0.337, 0.8654, 0.7395], ["O", 0.8087, 0.6389, 0.6299], ["Dy", 0.9968, 0.6945, 0.6549], ["Ga", 0.8332, 0.4864, 0.9472], ["O", 0.5003, 0.0184, 0.9608], ["O", 0.4055, 0.8548, 0.6792], ["O", 0.5071, 0.6797, 0.6777], ["O", 0.7036, 0.8134, 0.849], ["O", 0.2081, 0.5987, 0.7514], ["O", 0.7493, 0.0789, 0.7555], ["Dy", 0.4167, 0.0811, 0.7394], ["O", 0.0022, 0.5117, 0.961], ["O", 0.6794, 0.555, 0.7376], ["O", 0.2099, 0.0167, 0.7552], ["O", 0.9259, 0.7117, 0.8399], ["Ga", 0.2033, 0.2972, 0.7037], ["O", 0.8393, 0.1608, 0.9606], ["Dy", 0.3275, 0.977, 0.657], ["O", 0.3518, 0.6325, 0.8488], ["Ga", 0.3521, 0.5227, 0.9452], ["Ga", 0.1617, 0.6685, 0.9446], ["O", 0.6698, 0.8533, 0.629], ["O", 0.6407, 0.1404, 0.909], ["O", 0.5134, 0.997, 0.6311], ["Dy", 0.0529, 0.3961, 0.76], ["O", 0.6751, 0.3547, 0.8537], ["O", 0.0977, 0.1131, 0.9045], ["Dy", 0.3584, 0.4975, 0.652], ["Ga", 0.7473, 0.2315, 0.7718], ["Dy", 0.9368, 0.5418, 0.8151], ["O", 0.002, 0.3374, 0.904], ["Ga", 0.4623, 0.3043, 0.6934], ["O", 0.112, 0.736, 0.7962], ["O", 0.3123, 0.6584, 0.9606], ["O", 0.9858, 0.4985, 0.857], ["O", 0.8387, 0.1755, 0.6312], ["O", 0.549, 0.7446, 0.7354], ["O", 0.6263, 0.464, 0.6823], ["O", 0.3669, 0.6767, 0.6292], ["O", 0.7227, 0.4895, 0.7998], ["O", 0.8803, 0.7213, 0.692], ["Dy", 0.5254, 0.7068, 0.8779], ["O", 0.6816, 0.8637, 0.9066], ["Dy", 0.033, 0.8925, 0.7199], ["Ga", 0.1494, 0.1154, 0.6555], ["O", 0.3506, 0.2765, 0.7254], ["Dy", 0.5101, 0.1968, 0.9347], ["Dy", 0.5235, 0.2761, 0.8153], ["O", 0.927, 0.8127, 0.908], ["Dy", 0.7149, 0.7057, 0.9329], ["O", 0.2251, 0.4691, 0.6923], ["Dy", 0.3581, 0.6994, 0.7131], ["Dy", 0.7016, 0.8634, 0.7648], ["Dy", 0.3485, 0.4867, 0.8182], ["Dy", 0.9484, 0.649, 0.885], ["O", 0.151, 0.9727, 0.6799], ["O", 0.4363, 0.373, 0.785], ["O", 0.1374, 0.6705, 0.9065], ["Dy", 0.8734, 0.9604, 0.8769], ["O", 0.1604, 0.353, 0.6308], ["Ga", 0.5092, 0.8202, 0.6519], ["O", 0.8317, 0.6446, 0.9614], ["O", 0.3123, 0.135, 0.9582], ["O", 0.6586, 0.3208, 0.631], ["Ga", 0.6569, 0.4787, 0.6434], ["Dy", 0.2199, 0.2136, 0.7673], ["Dy", 0.1027, 0.9362, 0.8127], ["O", 0.4912, 0.1534, 0.6922], ["O", 0.4829, 0.4321, 0.8435], ["Dy", 0.6764, 0.6976, 0.7044], ["O", 0.2022, 0.3647, 0.9614], ["O", 0.0235, 0.5685, 0.6858], ["Dy", 0.8592, 0.5271, 0.7163], ["O", 0.16, 0.8191, 0.9606], ["O", 0.8918, 0.3131, 0.7994], ["O", 0.5111, 0.4831, 0.6268], ["O", 0.6727, 0.8302, 0.9625], ["O", 0.0428, 0.1634, 0.6817], ["Dy", 0.1132, 0.9654, 0.9353], ["Ga", 0.8262, 0.0082, 0.6444], ["Dy", 0.8611, 0.1104, 0.7127], ["O", 0.6751, 0.3418, 0.9626], ["O", 0.1664, 0.3544, 0.7925], ["O", 0.0204, 0.0527, 0.791], ["Dy", 0.6581, 0.9973, 0.9389]]}, "definitions": "The barrier for holes is the channel's valence edge less the insulator's, and that for electrons is the insulator's conduction edge less the channel's. By our own rule, the glass's valence edge passes over one filled level for every 20 anions, which in oxides usually puts it 0.2 to 0.7 eV under the highest, and with nitrogen can put it further. Its conduction edge passes over up to as many empty levels that are spread over fewer than ten atoms.", "notes_on_the_results": {"known_limit": "Against 12 measured cases on GaN and SiC, ten of this method's conduction edges were within about 0.8 eV, as often high as low. MgO's was about 3 eV too low, and that of an oxide of Al and Ti 1.5 eV too high. So a change in the barrier for electrons between insulators was no better than predicting none. Where our DFT code holds a lanthanide's 4f shell in the core, it uses pslibrary's PAW files with an added f projector. That projector was set by agreement with VASP, so a repeat in VASP isn't wholly independent. "}, "run_times": ["r²SCAN and HSE06 on the channel's crystal in our DFT code (4 atoms): 11 s on 16 vCPUs (Intel Xeon).", "melt, quench and vibrations of the glass with PET-MAD, 6 runs (100 atoms): 1,215 to 1,821 s each on 4 vCPUs (AMD EPYC, Intel Xeon).", "r²SCAN relaxation of the glass in our DFT code, 6 runs (100 atoms): 254 to 564 s each on 16 vCPUs (AMD EPYC, Intel Xeon).", "levels of the glass in our DFT code, once with HSE06 and twice with dielectric-dependent PBE0, 6 runs (100 atoms): 234 to 419 s each on 16 vCPUs (AMD EPYC).", "melt and quench of the insulator on the channel with PET-MAD, 10 runs (287 atoms): 783 to 1,581 s each on 16 vCPUs (AMD EPYC, Intel Xeon).", "r²SCAN relaxation of the stack in our DFT code, 10 runs (377 atoms): 575 to 820 s each on 16 vCPUs (AMD EPYC, Intel Xeon)."]}